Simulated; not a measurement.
{"property": "adsorption energy", "adsorbate": "aniline", "adsorbate_name": "aniline", "adsorbate_formula": "C6H7N", "surface": "TiN(111), with a full layer of O in the places of the next N, and H on one O in three", "series": ["Adsorption of ammonia and the primary amines, RNH2, on TiN(111), with a full layer of O in the places of the next N, and H on one O in three, changing the group R", "Adsorption of substituted benzenes on TiN(111), with a full layer of O in the places of the next N, and H on one O in three, changing the substituent", "Adsorption of aniline on the metals, nitrides and oxides that meet in selective deposition, changing the surface", "Adsorption of aniline on TiN(111), changing how the surface is ended"], "definition": "The energy of the slab with one adsorbate, less those of the relaxed clean slab and the free adsorbate, so that a negative one means binding. It has no zero-point, thermal or spin–orbit term.", "method": "Plane-wave PAW DFT, with a dipole correction and Gaussian smearing of 0.2 eV, extrapolated to none. r²SCAN+rVV10 relaxed the slabs at a cutoff of 570 eV with a shifted 2×2 mesh, and their energies are single points with a shifted 3×3 mesh. rev-vdW-DF2 and vdW-DF2 each relaxed the lowest structure and its references again, with no search of its own (so a looser form may be lower in it) and with the slab scaled to its own lattice, at 510 eV (570 for vdW-DF2). The free adsorbate is in a box, at Γ with 0.01 eV of smearing, relaxed from a conformer that the learned potential OrbMol chose. The DFT code's cutoffs are the middle of a smooth edge, and its single points have its search for lower electronic states. The slab's runs have no spin.", "slab": "The slab was cut from the bulk crystal, with 7 atomic layers, of which 4 are Ti. The lowest 3 are held at the bulk's places. A held layer of O covers its back. Its cell has 48 Ti, 36 N, 24 O and 4 H, and one adsorbate on one side, which is 1.08 per nm².", "search": "The learned potential PET-MAD with D3 and another learned potential proposed poses from 240 starts and 58 further moves. DFT took a few steps in 10 trials, and went on to relax 4. The search was for the whole molecule, and didn't look for its reactions, whose products may lie much lower. Starts were put in contact, so a barrier may lie between the gas and a structure here.", "known_errors": "This sort of face wasn't checked against measurements. On others r²SCAN+rVV10 mostly bound small adsorbates too strongly, with mean errors of 23% for atoms, radicals and CO on bare metals, 31% for other molecules there and 41% on bare conducting compounds. Against the RPA on its own structures, on Cu, Ru, Mo and TiN, r²SCAN+rVV10 bound molecules more strongly by 0.42 eV on average (44%, in 38 cases), and atoms and radicals by 0.45 eV (12%, in 17). rev-vdW-DF2 did so by 21% and 13%. In 70 random cases, two searches that were at least as thorough as this one differed by over 0.05 eV in five (by up to 1.2 eV, or about 50%), and in a sixth only one of them found a minimum with the molecule whole. So a lower structure is missed in a few per cent or more. In 25 cases, 1.3 to 2 times the area moved the energy by 0.02 eV on average (1%), and 0.19 at most. On ten metallic faces two more held layers moved CO's and O's energies by 0.06 eV on average (2%), and by 0.13 at most.", "notes": ["The full, ordered layer is an idealised ending."], "adsorption_energy_eV": {"r²SCAN+rVV10": -0.91, "rev-vdW-DF2": -0.86, "vdW-DF2": -0.8}, "agreement": "The 3 functionals agree on the sign. They span 0.11 eV, or 12% of r²SCAN+rVV10's value.", "log10_of_the_desorption_rate_per_s": {"about": "Only an estimate, which takes the binding energy for the barrier. Its prefactor of 1e16 per second is assumed, and could be off by two or three powers of ten. Each 0.1 eV of error in the energy is about another, and r²SCAN+rVV10 mostly binds too strongly, so the true rate is probably higher, and may lie outside the range. A reaction may come first.", "150 °C": {"r²SCAN+rVV10": 5, "range_over_the_functionals": [5, 6]}, "300 °C": {"r²SCAN+rVV10": 8, "range_over_the_functionals": [8, 9]}}, "in_r²SCAN+rVV10": {"geometry": {"about": "A bond here is a distance within 0.4 Å of the sum of two covalent radii, or 0.3 Å with H.", "binding": "No atom of it is within bonding distance of the surface. It accepts 1 hydrogen bond.", "hydrogen_bonds_ang": [{"surface O–H···N": 1.73}], "height_of_its_lowest_N_over_the_outermost_O_ang": 2.7, "its_most_changed_bonds_free_and_adsorbed_ang": {"C–N": [[1.39, 1.413]]}, "largest_move_in_the_slab_but_for_H_ang": {"O": 0.03}, "shortest_distance_to_its_periodic_images_ang": 4.68}, "parts_of_the_energy_eV": {"straining_the_slab": 0.07, "straining_the_adsorbate": 0.02, "between_its_periodic_images_without_the_slab": 0.0, "joining_the_two_in_those_shapes": -1.0}, "rVV10's_term_within_the_whole_eV": -0.42, "bader_charges_e": {"net_on_the_adsorbate's_atoms": 0.1, "at_its_closest_bonds_before_and_after": {"surface H (which had bonds to 1 O)": [0.61, 0.63], "adsorbate N (which had bonds to 1 C and 2 H)": [-1.15, -1.13]}}, "dipole_of_the_free_adsorbate_debye": 1.7, "work_function_clean_and_covered_eV": [3.53, 2.91], "structure": {"about": "In Å, from the slab's nearest atom, with z along the outward normal.", "cell_ang": [[10.347, 0.0, 0.0], [-5.174, 8.961, 0.0], [0.0, 0.0, 31.0]], "adsorbate": ["N -0.47 0.06 1.66", "C -1.87 0.05 1.87", "C -2.58 1.25 1.92", "C -3.97 1.23 2.04", "C -4.65 0.02 2.11", "C -3.94 -1.18 2.05", "C -2.56 -1.16 1.93", "H 0.00 -0.74 2.06", "H -0.04 0.92 1.98", "H -2.05 2.19 1.83", "H -4.51 2.16 2.06", "H -5.73 0.00 2.21", "H -4.46 -2.13 2.06", "H -2.00 -2.09 1.84"], "nearest_atoms_of_the_slab": ["H 0.00 0.00 0.00", "H -4.90 -0.02 0.00", "O 0.18 -0.01 -0.98", "H -2.40 4.47 0.00", "O -2.38 -1.50 -1.08", "O -2.38 1.48 -1.08", "H -2.40 -4.52 0.00", "O -4.97 -0.01 -0.97", "O -4.97 2.97 -1.06", "O -4.97 -3.00 -1.06", "O -2.39 4.47 -0.96", "O 0.19 2.97 -1.06", "O -2.39 -4.49 -0.96", "O 0.19 -3.00 -1.06"]}}, "as_the_other_functionals_relaxed_it": {"rev-vdW-DF2": {"lattice_longer_by_percent": 0.1, "distance_from_its_C_to_H_ang": 2.18}, "vdW-DF2": {"lattice_longer_by_percent": 2.5, "distance_from_its_C_to_H_ang": 2.32}}, "orbital_levels_from_the_vacuum_eV": {"about": "An empty level within 1.2 eV of the vacuum is left out.", "r²SCAN+rVV10": {"free_adsorbate": {"highest_filled": -5.13}}}, "runs_below": "They are those on the slab with its adsorbate, and any that ran out of memory. The references' had like inputs, and are left out with their warnings. The first steps were stopped after six on purpose, which the DFT code can call a failure.", "run_times": ["relaxations with a learned potential, and not DFT (126 atoms): 59 s on one shared H100.", "search for poses with the learned potential PET-MAD-S 1.6.0 and D3 (126 atoms): 1,582 s on 16 vCPUs (AMD EPYC).", "r²SCAN+rVV10 first steps from several poses in the DFT code, 3 runs (126 atoms): 367 to 1,163 s each on 8 vCPUs (AMD EPYC, Intel Xeon).", "r²SCAN+rVV10 relaxation, 4 runs (126 atoms): 320 to 2,199 s each on 8 vCPUs (AMD EPYC, Intel Xeon).", "run in the DFT code that needed more memory, 2 runs: 444 to 469 s each on 8 vCPUs (AMD EPYC).", "r²SCAN+rVV10 single point (126 atoms): 261 s on 16 vCPUs (AMD EPYC).", "r²SCAN+rVV10 single point, 2 runs (126 atoms): 531 to 542 s each on 8 vCPUs (AMD EPYC).", "rev-vdW-DF2 relaxation (126 atoms): 391 s on 8 vCPUs (AMD EPYC).", "rev-vdW-DF2 single point (126 atoms): 132 s on 8 vCPUs (AMD EPYC).", "vdW-DF2 relaxation (126 atoms): 376 s on 8 vCPUs (AMD EPYC).", "vdW-DF2 single point (126 atoms): 80 s on 16 vCPUs (AMD EPYC)."]}